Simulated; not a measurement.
{"formula": "YAgCl4", "space_group": "P2/m", "property": "spin–orbit splittings at the band edges", "method": {"name": "r²SCAN with spin–orbit coupling", "program": "dft", "known_error": "In our tests on 11 semiconductors with no atom heavier than tellurium, r²SCAN's split-off energies were typically 5% under the measured ones (in Carrier and Wei, arXiv:cond-mat/0403409), while its gaps are usually too narrow, and its spin splittings have had only one test against measurement (Sakano et al., arXiv:1205.3005)."}, "notes": ["The bands, and so the gap, were made self-consistent with spin–orbit coupling, with no atom moved.", "The crystal has an inversion, which with time reversal keeps every level twofold, so no band's spins are split.", "Coordinates of k are in the reciprocal axes of the conventional cell.", "The remaining notes are on the crystal's structure and ground state.", "r²SCAN+rVV10 puts Cu's and Ag's filled d levels too high, so such a compound's gap is typically 1 to 2 eV too narrow, and can close."], "caution": "The crystal's structure or ground state is in some doubt; see the notes after the results.", "values": {"r²SCAN_gap_without_the_coupling_eV": 3.0, "r²SCAN_gap_with_the_coupling_eV": 2.98, "valence_top_at": "zone-boundary point k = (0, 0, 0.5)", "conduction_bottom_at": "zone-boundary point k = (0, 0, 0.5)", "valence_spin_splitting_meV": 0, "valence_spin_splitting_coefficient_α_eV_Å": 0, "conduction_spin_splitting_meV": 0, "conduction_spin_splitting_coefficient_α_eV_Å": 0}, "structure": {"cell": {"a": 5.88, "b": 3.981, "c": 6.778, "beta": 94.29}, "sites": [["Ag", "1a", 0, 0, 0], ["Y", "1f", 0, 0.5, 0.5], ["Cl", "2m", 0.2591, 0, 0.6547], ["Cl", "2n", 0.2377, 0.5, 0.1898]], "relaxed_in": "r²SCAN+rVV10", "starting_structure": "a calculated one from the Alexandria database"}, "ground_state": {"method": "r²SCAN+rVV10", "program": "dft", "energy_above_hull_meV_per_atom": 49, "magnetic_order": "none"}, "notes_on_the_results": {"notes": ["Without the coupling, neither edge is a threefold level that lies clear of the other bands, so no split-off energy is given.", "The remaining notes are on the crystal's structure and ground state.", "Started from a learned potential's guess instead, DFT relaxes the crystal into another form, with space group P2/m and 26.25 Å³ per atom, which is 3 meV per atom lower."]}, "run_times": {"this_property": ["r²SCAN single point, 2 runs (6 atoms): 9 s (60 k-points) and 16 s (240 k-points) on 4 vCPUs (Intel Xeon).", "r²SCAN single point with band energies, 3 runs (6 atoms, 60 k-points): from 9 s (bands at 31 k-points) to 15 s (bands at 135 k-points) on 4 vCPUs (Intel Xeon), summing to 35 s.", "r²SCAN+SOC single point with band energies (6 atoms, 60 k-points, with a search for the band edges over many further k-points): 6 s on 16 vCPUs (Intel Xeon).", "Together these used 5.6 vCPU-minutes."]}}